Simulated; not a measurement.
{"formula": "YPdCu4", "space_group": "P-6m2", "property": "relaxed structure and formation energy", "method": {"name": "r²SCAN", "program": "dft", "known_error": "On alloys and other crystals with few anions or none in our tests, it missed measured formation enthalpies by 0.05 eV per atom and volumes by 1.5% on average. Its competing phases and elements may have used any of our builds. Put on one zero, their energies agreed within 0.13 meV per atom in nine of ten, but about one magnetic run in fifty ended in another state."}, "notes": ["A learned potential took the relaxation's first steps, and DFT finished it. No distortion of lower symmetry was looked for, except any that an order of spins or orbitals brings, so the crystal may be unstable against one.", "The hull is built from a list of measured and predicted phases of these elements, in the same method. Most of those were relaxed by a learned potential and then loosely by DFT, which in a few left the potential's cell as it was.", "In our tests the cohesive energies of 22 transition metals missed by 0.4 eV per atom on average, and a compound carries its elements' errors in proportion.", "The states at the Fermi level are averaged over about 0.1 eV.", "A label such as Cu1 counts that element's sites, in the structure's order.", "The formation energy is relative to hcp Y (ferromagnetic in r²SCAN, unlike the real metal; the moments lower that metal by about 40 meV per Y atom), fcc Pd (ferromagnetic in r²SCAN, unlike the real metal; the moments lower that metal by about 10 meV per Pd atom) and fcc Cu."], "values": {"formation_energy_eV_per_atom": -0.321, "energy_above_hull_meV_per_atom": 28, "cohesive_energy_eV_per_atom": 4.29, "band_gap_eV": 0.0, "states_at_fermi_level_per_eV_per_atom": 0.53, "unenhanced_sommerfeld_coefficient_mJ_per_K2_per_mol_of_atoms": 1.25, "density_g_per_cm3": 8.19, "volume_Å3_per_atom": 15.18, "magnetic_order": "none", "dimensions_of_bonding": 3, "is_polar": false, "nearest_neighbours_Å": {"Cu–Cu": 2.46, "Pd–Cu": 2.56, "Y–Pd": 2.9}, "neighbours": {"Y": "3 Pd at 2.90 Å and 15 Cu (3 at 2.90 and 12 at 3.26 Å)", "Pd": "9 Cu (6 at 2.56 and 3 at 2.90 Å) and 3 Y at 2.90 Å", "Cu1": "6 Cu at 2.52 Å, 3 Pd at 2.90 Å and 3 Y at 2.90 Å", "Cu2": "6 Cu (2 at 2.46, 2 at 2.52 and 2 at 2.56 Å), 2 Pd at 2.56 Å and 4 Y at 3.26 Å [icosahedron]"}, "lowest_mixture_of_other_formulas": [{"formula": "YCu5", "space_group": "P6/mmm", "share_of_atoms": 0.6, "formation_energy_eV_per_atom": -0.194, "structure_is_from": "the Materials Project"}, {"formula": "Y2Pd5Cu", "space_group": "Pbam", "share_of_atoms": 0.267, "formation_energy_eV_per_atom": -0.807, "structure_is_by_analogy": true}, {"formula": "Cu", "share_of_atoms": 0.133}], "energy_above_that_mixture_meV_per_atom": 10}, "structure": {"cell": {"a": 5.023, "c": 4.17}, "sites": [["Y", "1a", 0, 0, 0], ["Pd", "1c", "1/3", "2/3", 0], ["Cu", "1e", "2/3", "1/3", 0], ["Cu", "3k", 0.5033, 0.4967, 0.5]], "relaxed_in": "r²SCAN", "before_relaxation": {"source": "a guess, made by putting other elements into another crystal's structure, and relaxing or resizing it with learned potentials", "space_group": "P-6m2", "cell": {"a": 5.02, "c": 4.156}, "sites": [["Y", "1a", 0, 0, 0], ["Pd", "1c", "1/3", "2/3", 0], ["Cu", "1e", "2/3", "1/3", 0], ["Cu", "3k", 0.5032, 0.4968, 0.5]]}}, "notes_on_the_results": {"notes": ["The crystal lies 28 meV per atom above another structure of this formula, one built by analogy with a form of TbPdCu₄, in space group F-43m. That structure has a formation energy of −0.350 eV per atom and 14.3 Å³ per atom, and is listed with 6 atoms in its primitive cell. On its own mesh of k-points, that structure's gap is zero in r²SCAN.", "The relaxed crystal is itself among the listed phases, one built by analogy with a form of PrPdCu₄.", "No lower state came from starting with parallel spins."]}, "run_times": {"relaxation_and_ground_state": ["The learned potential PET-MAD, first guess at the structure, which DFT may not use (6 atoms): 10 s on 4 vCPUs (AMD EPYC).", "r²SCAN single point, 5 runs (6 atoms): from 8 s (441 k-points, light settings) to 14 s (1,200 k-points) on 4 vCPUs, summing to 54 s.", "r²SCAN relaxation (6 atoms, 576 k-points, 5 steps): 37 s on 4 vCPUs (Intel Xeon).", "r²SCAN single point with band energies (6 atoms, 640 k-points, bands at 209 k-points): 24 s on 4 vCPUs (AMD EPYC).", "Together these used 8.3 vCPU-minutes."]}}